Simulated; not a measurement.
{"formula": "Ca4PdAg", "space_group": "P4/mcc", "property": "Bader charges", "method": {"name": "r²SCAN, with Bader's analysis of an all-electron density by linearised augmented plane waves (LAPW), on the structure that was relaxed by PAW", "program": "The DFT code, after a first analysis in the DFT code", "known_error": "LAPW is used since a first analysis by PAW showed a very flat density between the atoms. There a small change of the density can create, remove or multiply the electrons outside the atoms, and the DFT code warns that even a small error or strain can change an atom's charge by over 1 e. We give no figure for LAPW's own error, and these values are for one functional, one volume and one k-mesh, and for its default basis. A larger basis can still change or remove a faint maximum."}, "notes": ["A Bader charge is not an oxidation state: in a salt it's usually smaller, and in an alloy it also counts how the atoms share the space.", "Our own script averages the atoms' charges, and gives any maximum of the density on a bond between two like atoms of a non-metal or metalloid to those atoms.", "Electrons between the atoms, as in an electride, count as an atom's unless the density has a maximum there."], "structure": {"cell": {"a": 7.299, "c": 6.613}, "sites": [["Ca", "8m", 0.1709, 0.3103, 0], ["Pd", "2a", 0, 0, 0.25], ["Ag", "2c", 0.5, 0.5, 0.25]], "relaxed_in": "r²SCAN", "starting_structure": "a calculated one from the Alexandria database"}, "values": {"mean_charges_e": {"Ca": 1.1, "Pd": -2.39, "Ag": -1.99}, "mean_basin_volumes_Å3": {"Ca": 20.5, "Pd": 46.6, "Ag": 47.5}}, "ground_state": {"method": "r²SCAN", "program": "dft", "energy_above_hull_meV_per_atom": 33, "magnetic_order": "none"}, "notes_on_the_results": {"notes": ["LAPW finds no maxima of the density that belong to no atom, but a small change of the density could create some.", "A run by PAW on the same build, with a cutoff of 700 eV, has no electrons outside the atoms, and the same charges within 0.01 e."]}, "run_times": {"this_property": ["r²SCAN single point with Bader charges (12 atoms, 250 k-points): 31 s on 4 vCPUs (AMD EPYC).", "r²SCAN all-electron LAPW single point with Bader charges (12 atoms, 250 k-points): 2.4 min on 4 vCPUs (Intel Xeon).", "r²SCAN single point with Bader charges (12 atoms, 250 k-points, 700 eV cutoff): 37 s on 4 vCPUs (Intel Xeon).", "Together these used 14 vCPU-minutes."]}}